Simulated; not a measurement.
{"formula": "Sc3Ni2Ge3", "space_group": "Cmcm", "property": "orbital make-up of the electronic states", "method": {"name": "r²SCAN, with Löwdin's projections of the states", "program": "our DFT code", "known_error": "In our tests on 61 crystals, our DFT code and VASP agreed within 0.05 eV on a centre and 1 point on a share nine times in ten, but another choice of orbitals often changes a share by 10 to 60% of itself, and typically moves a centre by 0.1 eV, or by 0.3 for an early metal's d and 0.7 for a metal's p."}, "notes": ["Our DFT code projects the states on free atoms' orbitals, made orthogonal by Löwdin's method, and our own script averages over energy, so counts and shares are approximate.", "A shell's centre is the mean energy of the middle 80% of its filled states, over all its element's atoms, and its marks are the means around their 10% and 90% points. Its count includes its share of the bonds, so a formally empty shell has one too.", "Energies are from the Fermi level, and states are counted down to −12 eV, or −17 for Sc 3d, Ge 4s and Ge 4p. A shell may have gaps between its marks, so its centre is a mean and needn't be a level. Weight in a distant band can pull a mark far out, and the centre too.", "Densities of states are of both spins, and are converged to about 5%, except beside narrow peaks and in dips. Those at the Fermi level are averaged over about 0.1 eV, so beside a steep edge they take in its tail.", "The rest of the states lies in shells that aren't named, such as most elements' outer s, or in no orbital, as between the atoms. Most metals' empty p shells aren't projected on, so their neighbours' counts and shares take in part of that weight.", "The d shell of Sc is wide enough to take in part of the neighbours' states, so its weight in the filled states and at the Fermi level can be too high."], "structure": {"cell": {"a": 4.03, "b": 9.775, "c": 13.322}, "sites": [["Sc", "4c", 0, 0.1416, 0.25], ["Sc", "8f", 0, 0.4157, 0.1102], ["Ni", "8f", 0, 0.294, 0.6005], ["Ge", "4c", 0, 0.8461, 0.25], ["Ge", "8f", 0, 0.121, 0.0393]], "relaxed_in": "r²SCAN", "starting_structure": "a calculated one from the Open Quantum Materials Database"}, "values": {"filled_shells": {"Sc 3d": {"electrons_per_atom": 1.9, "centre_eV": -2.18, "lower_mark_eV": -6.5, "upper_mark_eV": -0.4}, "Ni 3d": {"electrons_per_atom": 8.9, "centre_eV": -2.26, "lower_mark_eV": -3.5, "upper_mark_eV": -1.1}, "Ge 4s": {"electrons_per_atom": 1.4, "centre_eV": -9.2, "lower_mark_eV": -11.0, "upper_mark_eV": -5.3}, "Ge 4p": {"electrons_per_atom": 3.3, "centre_eV": -3.25, "lower_mark_eV": -5.9, "upper_mark_eV": -1.0}}, "states_at_the_fermi_level_per_eV_per_atom": 0.34, "mean_states_per_eV_per_atom_in_ranges_from_the_fermi_level": {"−1.5 to 0 eV": 0.61, "−0.3 to 0 eV": 0.38, "0 to 0.3 eV": 0.41, "0 to 1.5 eV": 0.57}, "shares_at_the_fermi_level_percent": {"Sc 3d": 51, "Ni 3d": 22, "Ge 4p": 19, "Ge 4s": 1, "the rest": 6}, "states_at_the_fermi_level_per_eV_per_atom_of_its_element": {"Sc 3d": 0.47, "Ni 3d": 0.31, "Ge 4s": 0.011, "Ge 4p": 0.17}}, "ground_state": {"method": "r²SCAN", "program": "our DFT code", "energy_above_hull_meV_per_atom": 4, "magnetic_order": "none"}, "notes_on_the_results": {"notes": ["Within 1.5 eV of the Fermi level the density of states, per eV and atom and averaged over about 0.1 eV, is highest (1.04) at the lower end of that range. Within 1.5 eV of the Fermi level it is lowest (0.25) at +1.00 eV."]}, "run_times": {"this_property": ["Our DFT code, r²SCAN single point with density of states (16 atoms, 300 k-points, 1,620-point k-mesh for the density of states): 59 s on 16 vCPUs (AMD EPYC)."]}}